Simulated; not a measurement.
{"formula": "Y3AlTiS7", "space_group": "P6_3", "property": "relaxed structure and formation energy", "method": {"name": "r²SCAN", "program": "dft", "known_error": "On compounds other than oxides and halides in our tests, it missed measured formation enthalpies by 0.06 eV per atom and volumes by 1.6% on average. Its competing phases and elements may have used any of our builds. Put on one zero, their energies agreed within 0.13 meV per atom in nine of ten, but about one magnetic run in fifty ended in another state."}, "notes": ["A learned potential took the relaxation's first steps, and DFT finished it. No distortion of lower symmetry was looked for, except any that an order of spins or orbitals brings, so the crystal may be unstable against one.", "The hull is built from a list of measured and predicted phases of these elements, in the same method. Most of those were relaxed by a learned potential and then loosely by DFT, which in a few left the potential's cell as it was.", "In our tests the cohesive energies of 22 transition metals missed by 0.4 eV per atom on average, and a compound carries its elements' errors in proportion.", "A label such as S1 counts that element's sites, in the structure's order.", "Our list of phases has no other structure of this formula, so none was compared.", "Its gap is called direct or indirect in the zone of the magnetic cell, which is twice as large as the crystal's primitive cell and folds its bands.", "r²SCAN can choose the wrong magnetic order, or give one to a crystal that really has none."], "caution": "Some of these results are doubtful; see the notes after them.", "values": {"formation_energy_eV_per_atom": -2.022, "energy_above_hull_meV_per_atom": 29, "cohesive_energy_eV_per_atom": 5.46, "band_gap_eV": 0.21, "gap_is_direct": false, "least_direct_gap_eV": 0.24, "density_g_per_cm3": 3.77, "volume_Å3_per_atom": 20.79, "magnetic_order": "antiferromagnetic", "kind_of_order_is_decided_in_this_method": false, "net_moment_μB_per_formula_unit": 0.0, "dimensions_of_bonding": 3, "is_polar": true, "nearest_neighbours_Å": {"Al–S": 2.24, "Ti–S": 2.51, "Y–S": 2.76}, "neighbours": {"Y": "7 S at 2.76 to 2.99 Å and 1 Ti at 3.34 Å", "Al": "4 S at 2.24 Å [AlS₄ tetrahedron, angles 103 to 115°]", "Ti": "6 S (3 at 2.51 and 3 at 2.54 Å), 2 Ti at 3.11 Å and 3 Y at 3.34 Å [TiS₆ octahedron, angles 85 to 94°]", "S1": "1 Al at 2.24 Å and 3 Y at 2.76 Å", "S2": "1 Al at 2.24 Å and 3 Y (1 at 2.77, 1 at 2.85 and 1 at 2.99 Å)", "S3": "2 Ti at 2.51 and 2.54 Å and 3 Y (1 at 2.78, 1 at 2.80 and 1 at 2.92 Å)"}, "shortest_distances_of_other_pairs_Å": {"Y–Al": 3.59}, "lowest_mixture_of_other_formulas": [{"formula": "Y3AlS6", "space_group": "Cmc2_1", "share_of_atoms": 0.833, "formation_energy_eV_per_atom": -2.131, "structure_is_by_analogy": true}, {"formula": "TiS", "space_group": "P-6m2", "share_of_atoms": 0.167, "formation_energy_eV_per_atom": -1.651, "structure_is_from": "the Materials Project"}], "energy_above_that_mixture_meV_per_atom": 29}, "structure": {"cell": {"a": 9.618, "c": 6.227}, "sites": [["Y", "6c", 0.1538, 0.3801, 0], ["Al", "2b", "1/3", "2/3", 0.4262], ["Ti", "2a", 0, 0, 0.3411], ["S", "2b", "1/3", "2/3", 0.7862], ["S", "6c", 0.092, 0.5712, 0.2715], ["S", "6c", 0.1036, 0.2378, 0.5945]], "relaxed_in": "r²SCAN", "before_relaxation": {"source": "a guess, made by putting other elements into another crystal's structure, and relaxing or resizing it with learned potentials", "space_group": "P6_3", "cell": {"a": 9.647, "c": 6.111}, "sites": [["Y", "6c", 0.1493, 0.3796, 0], ["Al", "2b", "1/3", "2/3", 0.4259], ["Ti", "2a", 0, 0, 0.3287], ["S", "2b", "1/3", "2/3", 0.7895], ["S", "6c", 0.0926, 0.5758, 0.2708], ["S", "6c", 0.0992, 0.2364, 0.5851]]}}, "notes_on_the_results": {"notes": ["Through its 7 S, Y shares a face with 1 Ti, edges with 4 Y, 1 Al and 1 Ti, and corners with 6 Y, 2 Al and 1 Ti. Through its 4 S, Al shares edges with 3 Y, and corners with 6 Y. Through its 6 S, Ti shares faces with 3 Y and 2 Ti, edges with 3 Y, and corners with 3 Y.", "The formation energy is relative to hcp Y (ferromagnetic in r²SCAN, unlike the real metal; the moments lower that metal by about 40 meV per Y atom), fcc Al, ω-Ti (lower in r²SCAN than its usual form) and orthorhombic S₈.", "The relaxed crystal is itself among the listed phases, one built by analogy with a form of Ce₃AlTiS₇.", "The magnetic order is undecided, since the lowest states are too close to rank with confidence.", "A distortion to a lower symmetry strains the crystal by up to 0.5% and shifts atoms by up to 0.04 Å, which is averaged out in the structure that is given.", "Calculated moments can open a gap as narrow as this crystal's in one that is really a metal, as r²SCAN's do in TaSe₂, though a real gap may also be wider."]}, "run_times": {"relaxation_and_ground_state": ["The learned potential PET-MAD, first guess at the structure, which DFT may not use (24 atoms): 14 s on 4 vCPUs (AMD EPYC).", "r²SCAN single point, 3 runs (24 atoms): from 30 s (96 k-points, light settings) to 38 s (36 k-points, spin-polarised) on 4 vCPUs (AMD EPYC), summing to 1.7 min.", "r²SCAN single point, 22 runs (spin-polarised): from 14 s (24 atoms, 36 k-points, light settings) to 4.1 min (48 atoms, 144 k-points) on 16 vCPUs (AMD EPYC), summing to 29 min.", "r²SCAN relaxation, 6 runs (spin-polarised): from 42 s (24 atoms, 96 k-points, 6 steps) to 3.7 min (48 atoms, 24 k-points, 5 steps) on 16 vCPUs, summing to 9.6 min.", "r²SCAN single point, 2 runs (spin-polarised, light settings): 43 s (24 atoms, 96 k-points) and 57 s (48 atoms, 48 k-points) on 16 vCPUs (AMD EPYC).", "r²SCAN single point with band energies, 3 runs (48 atoms, 48 k-points, spin-polarised): from 1.9 min (bands at 17 k-points) to 3.9 min (bands at 77 k-points) on 16 vCPUs (AMD EPYC), summing to 9.5 min.", "Together these used 13 vCPU-hours."]}}